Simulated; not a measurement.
{"material": "amorphous Si₀.₇La₀.₃O₁.₈₅ on 4H-SiC", "family": "amorphous insulators on GaN and silicon carbide", "design": {"channel": "4H-SiC", "host": "Si", "guest": "La", "share": 0.3, "nitrogen": 0}, "what": "one cell of amorphous Si₀.₇La₀.₃O₁.₈₅", "formula": "La12O74Si28", "method": "Quenched from the melt with the learned potential PET-MAD, which also gave the vibrations, and relaxed with its cell in r²SCAN (our DFT code). The gap with vibrations is from one snapshot, so its difference from the gap at rest is noisy. A gap is at Γ. It passes over one filled level for every 20 anions, and up to as many empty ones that are spread over fewer than ten atoms. The optical permittivity is from r²SCAN in VASP.", "check_against_measurements": {"summary": "Barriers for holes were compared with 18 photoemission values from three groups, mostly of simple oxides on GaN. A change of insulator within one group's values was 0.63 eV off, against 1.03 eV for predicting no change, but among the metal oxides alone it was hardly better than predicting no change. Barriers for electrons failed the same check (1.6 eV off, no better than no change), and oxynitrides, the interface's own dipole and the other properties are unchecked.", "properties": {"barrier for holes": {"bar": "missed, with an error in a change of 0.63 eV, where 0.5 was allowed and predicting no change gives 1.03", "least_change_taken_as_resolved": "0.65 eV"}}, "failed": {"barrier for electrons": "an error in a change of 1.63 eV, against a bar of 0.50 and 1.60 for predicting no change"}}, "known_limit": "Against 12 measured cases on GaN and SiC, ten of this method's conduction edges were within about 0.8 eV, as often high as low. MgO's was about 3 eV too low, and that of an oxide of Al and Ti 1.5 eV too high. So a change in the barrier for electrons between insulators was no better than predicting none.", "caveats": ["By our own rule, a cell is partly crystallised if its cations' strongest Bragg peak is over half a perfect crystal's. Glassy ones have 0.15 to 0.4 of it, and some lie between.", "The hybrid's gaps of these glasses can miss those of real films by about 2 eV either way. Silica's is 9.9 eV against a measured 8.9 (Afanas'ev and Stesmans, 2000), and MgO's barriers on GaN are 2.3 eV for holes and 0.1 for electrons, against a measured 1.2 and 2.8 (Supardan and colleagues, 2019)."], "quench_ps": 13.8, "partly_crystallised": false, "density_g_cm3": 3.679, "optical_permittivity_zz": 2.792, "gap_ev": {"r2scan": 5.166, "hse06": 6.338, "dielectric_dependent_pbe0": 8.095, "dielectric_dependent_pbe0_with_vibrations": 7.85}, "cations": {"La": {"anions_around": 7.583, "median_bond_angstrom": 2.557}, "Si": {"anions_around": 4.0, "median_bond_angstrom": 1.624}}, "largest_force_left_ev_angstrom": 0.049, "structure_from_learned_potential": {"lattice_angstrom": [[11.816, 0.0, 0.0], [0.0, 11.816, 0.0], [0.0, 0.0, 11.816]], "sites_fractional": [["Si", 0.8702, 0.6755, 0.2556], ["La", 0.3747, 0.186, 0.2255], ["La", 0.9968, 0.9004, 0.1758], ["La", 0.0949, 0.2263, 0.3891], ["Si", 0.6443, 0.1634, 0.972], ["O", 0.3657, 0.0452, 0.8179], ["O", 0.5312, 0.4827, 0.3562], ["O", 0.5371, 0.0649, 0.3801], ["Si", 0.6863, 0.5978, 0.9256], ["O", 0.4835, 0.5749, 0.5978], ["O", 0.632, 0.5828, 0.8023], ["O", 0.242, 0.8784, 0.8952], ["Si", 0.6527, 0.3974, 0.0412], ["O", 0.9297, 0.2467, 0.9105], ["O", 0.3765, 0.7775, 0.1541], ["O", 0.1239, 0.2458, 0.0175], ["O", 0.7613, 0.9062, 0.4392], ["O", 0.3064, 0.3746, 0.2589], ["O", 0.951, 0.343, 0.3426], ["La", 0.536, 0.6435, 0.2148], ["O", 0.023, 0.9632, 0.6436], ["Si", 0.8728, 0.448, 0.3594], ["La", 0.3358, 0.4788, 0.4487], ["Si", 0.6252, 0.1688, 0.397], ["O", 0.1575, 0.0239, 0.4572], ["O", 0.3814, 0.731, 0.7725], ["Si", 0.5204, 0.2766, 0.6188], ["O", 0.1906, 0.8394, 0.2837], ["O", 0.4236, 0.9783, 0.2253], ["La", 0.9319, 0.4816, 0.8489], ["O", 0.8985, 0.112, 0.7431], ["Si", 0.9681, 0.0886, 0.6224], ["Si", 0.8375, 0.2206, 0.8065], ["O", 0.253, 0.7335, 0.5483], ["O", 0.9503, 0.9959, 0.3483], ["O", 0.4331, 0.9295, 0.9986], ["O", 0.0651, 0.6361, 0.5734], ["Si", 0.76, 0.7705, 0.4569], ["O", 0.4018, 0.3274, 0.5733], ["Si", 0.4239, 0.0516, 0.6933], ["O", 0.1848, 0.3644, 0.4916], ["Si", 0.8449, 0.7637, 0.9943], ["O", 0.2479, 0.5342, 0.6659], ["Si", 0.1885, 0.6531, 0.6381], ["Si", 0.2663, 0.7483, 0.8396], ["O", 0.8236, 0.3376, 0.7424], ["O", 0.5837, 0.2636, 0.3006], ["O", 0.4857, 0.9399, 0.6567], ["O", 0.4184, 0.5276, 0.127], ["Si", 0.3286, 0.9845, 0.9307], ["Si", 0.2858, 0.0568, 0.4798], ["O", 0.6656, 0.7151, 0.5355], ["O", 0.119, 0.1394, 0.8234], ["O", 0.5092, 0.1873, 0.9502], ["O", 0.5227, 0.8243, 0.3659], ["O", 0.5872, 0.8601, 0.1392], ["Si", 0.6219, 0.3984, 0.3033], ["O", 0.7401, 0.8524, 0.9805], ["O", 0.1783, 0.1409, 0.2044], ["O", 0.3655, 0.337, 0.8364], ["O", 0.8848, 0.7399, 0.5172], ["O", 0.5389, 0.4037, 0.9621], ["O", 0.7225, 0.1647, 0.861], ["O", 0.2752, 0.0737, 0.0202], ["O", 0.6883, 0.2663, 0.0531], ["O", 0.9753, 0.7439, 0.3057], ["O", 0.7388, 0.41, 0.3742], ["O", 0.6077, 0.2341, 0.5153], ["Si", 0.4391, 0.3066, 0.944], ["Si", 0.1646, 0.5978, 0.0263], ["Si", 0.1533, 0.1237, 0.0721], ["O", 0.0443, 0.5829, 0.9696], ["O", 0.6418, 0.4414, 0.1719], ["O", 0.8023, 0.9449, 0.1724], ["O", 0.0936, 0.3618, 0.8205], ["O", 0.8663, 0.0813, 0.5319], ["O", 0.312, 0.0841, 0.6133], ["La", 0.4625, 0.7702, 0.5688], ["Si", 0.7004, 0.929, 0.0878], ["Si", 0.8332, 0.0219, 0.4133], ["Si", 0.2585, 0.7341, 0.2297], ["O", 0.9599, 0.8297, 0.9691], ["O", 0.8806, 0.539, 0.2561], ["O", 0.8734, 0.5824, 0.6838], ["O", 0.8112, 0.6612, 0.9094], ["O", 0.5019, 0.1632, 0.6939], ["O", 0.756, 0.7063, 0.3308], ["O", 0.7435, 0.4716, 0.9694], ["O", 0.3146, 0.6425, 0.3127], ["O", 0.3121, 0.1666, 0.4038], ["O", 0.7466, 0.1186, 0.363], ["Si", 0.93, 0.6176, 0.5669], ["La", 0.6809, 0.5167, 0.6129], ["La", 0.4326, 0.5257, 0.7771], ["Si", 0.471, 0.9466, 0.3563], ["O", 0.0534, 0.1896, 0.5894], ["O", 0.5795, 0.3744, 0.6915], ["O", 0.3671, 0.3164, 0.0635], ["O", 0.8904, 0.5199, 0.4779], ["O", 0.061, 0.03, 0.0377], ["O", 0.6479, 0.047, 0.041], ["O", 0.3651, 0.9482, 0.4444], ["La", 0.0419, 0.9573, 0.8411], ["La", 0.2162, 0.2927, 0.6696], ["O", 0.158, 0.733, 0.7519], ["O", 0.2584, 0.6483, 0.9337], ["La", 0.088, 0.8436, 0.4601], ["Si", 0.0691, 0.2473, 0.8911], ["Si", 0.3234, 0.434, 0.1358], ["Si", 0.4532, 0.8869, 0.1251], ["O", 0.6116, 0.64, 0.0279], ["O", 0.2097, 0.4767, 0.0734], ["O", 0.1706, 0.6886, 0.1312], ["O", 0.8531, 0.7161, 0.1247]]}, "structure_after_r2scan": {"lattice_angstrom": [[11.86, 0.116, 0.003], [0.116, 11.733, -0.088], [0.003, -0.088, 11.798]], "sites_fractional": [["Si", 0.872, 0.6737, 0.2531], ["La", 0.373, 0.1871, 0.2256], ["La", 0.9973, 0.8975, 0.1733], ["La", 0.0928, 0.2239, 0.3904], ["Si", 0.6451, 0.1621, 0.9738], ["O", 0.3669, 0.0483, 0.8191], ["O", 0.5282, 0.4838, 0.3569], ["O", 0.539, 0.0647, 0.3807], ["Si", 0.684, 0.5987, 0.9249], ["O", 0.4846, 0.5737, 0.595], ["O", 0.6305, 0.5832, 0.8011], ["O", 0.246, 0.8799, 0.8969], ["Si", 0.6515, 0.3984, 0.0409], ["O", 0.9288, 0.2464, 0.9127], ["O", 0.3751, 0.7807, 0.1513], ["O", 0.1208, 0.2451, 0.0198], ["O", 0.7597, 0.9075, 0.4411], ["O", 0.307, 0.3786, 0.2592], ["O", 0.947, 0.3371, 0.3386], ["La", 0.5341, 0.6445, 0.2151], ["O", 0.0236, 0.9617, 0.6401], ["Si", 0.8714, 0.4464, 0.357], ["La", 0.3325, 0.4806, 0.448], ["Si", 0.6252, 0.1692, 0.3953], ["O", 0.1604, 0.0234, 0.4601], ["O", 0.3824, 0.7301, 0.7714], ["Si", 0.5201, 0.2772, 0.6195], ["O", 0.1892, 0.8441, 0.2829], ["O", 0.4246, 0.9796, 0.226], ["La", 0.9295, 0.4808, 0.851], ["O", 0.8996, 0.1104, 0.7442], ["Si", 0.9678, 0.089, 0.6225], ["Si", 0.8366, 0.2194, 0.8092], ["O", 0.2526, 0.7291, 0.5477], ["O", 0.9509, 0.9915, 0.3513], ["O", 0.4369, 0.9305, 0.9972], ["O", 0.0636, 0.6383, 0.5761], ["Si", 0.7596, 0.7706, 0.4558], ["O", 0.4013, 0.3306, 0.5767], ["Si", 0.4254, 0.0528, 0.6946], ["O", 0.1835, 0.3642, 0.4915], ["Si", 0.8442, 0.763, 0.993], ["O", 0.2458, 0.5335, 0.6679], ["Si", 0.1871, 0.6539, 0.6393], ["Si", 0.2687, 0.7487, 0.8405], ["O", 0.8212, 0.3365, 0.7451], ["O", 0.5844, 0.2641, 0.2987], ["O", 0.4876, 0.9387, 0.6585], ["O", 0.417, 0.5282, 0.1256], ["Si", 0.3314, 0.9866, 0.931], ["Si", 0.2877, 0.0565, 0.4803], ["O", 0.6663, 0.7139, 0.5333], ["O", 0.1187, 0.1346, 0.8257], ["O", 0.5105, 0.186, 0.9506], ["O", 0.5254, 0.8218, 0.3637], ["O", 0.5875, 0.8596, 0.1404], ["Si", 0.621, 0.3996, 0.3031], ["O", 0.7388, 0.8526, 0.9812], ["O", 0.1774, 0.1426, 0.2066], ["O", 0.3658, 0.3365, 0.8366], ["O", 0.8838, 0.7395, 0.5167], ["O", 0.5375, 0.4036, 0.9623], ["O", 0.7242, 0.1614, 0.8631], ["O", 0.2776, 0.0759, 0.0233], ["O", 0.6884, 0.2666, 0.0541], ["O", 0.9772, 0.7404, 0.3035], ["O", 0.7371, 0.4134, 0.3749], ["O", 0.6067, 0.237, 0.5138], ["Si", 0.4394, 0.3064, 0.9443], ["Si", 0.1647, 0.6003, 0.024], ["Si", 0.1533, 0.1228, 0.0739], ["O", 0.0452, 0.5869, 0.9663], ["O", 0.6414, 0.4435, 0.1727], ["O", 0.8013, 0.9416, 0.1759], ["O", 0.0913, 0.3592, 0.8229], ["O", 0.8655, 0.0833, 0.5326], ["O", 0.3143, 0.0861, 0.614], ["La", 0.4632, 0.7696, 0.5686], ["Si", 0.6997, 0.9282, 0.0911], ["Si", 0.8329, 0.021, 0.4143], ["Si", 0.2587, 0.7381, 0.2269], ["O", 0.9574, 0.8295, 0.9667], ["O", 0.8808, 0.5358, 0.2534], ["O", 0.8731, 0.5802, 0.6825], ["O", 0.8088, 0.6597, 0.908], ["O", 0.5037, 0.1633, 0.6931], ["O", 0.7579, 0.7072, 0.3285], ["O", 0.7409, 0.4714, 0.969], ["O", 0.3145, 0.6465, 0.3106], ["O", 0.3122, 0.1659, 0.4043], ["O", 0.7476, 0.119, 0.3621], ["Si", 0.9296, 0.617, 0.5667], ["La", 0.682, 0.5134, 0.6099], ["La", 0.4341, 0.5224, 0.7742], ["Si", 0.474, 0.9463, 0.3558], ["O", 0.0512, 0.1905, 0.5913], ["O", 0.58, 0.3747, 0.6929], ["O", 0.3665, 0.3165, 0.0633], ["O", 0.8936, 0.518, 0.476], ["O", 0.065, 0.0264, 0.0388], ["O", 0.6479, 0.0485, 0.0466], ["O", 0.3694, 0.9475, 0.4452], ["La", 0.0431, 0.9521, 0.8377], ["La", 0.2146, 0.2949, 0.6693], ["O", 0.1595, 0.7374, 0.7533], ["O", 0.2597, 0.6476, 0.9322], ["La", 0.0872, 0.8429, 0.4588], ["Si", 0.0676, 0.2445, 0.893], ["Si", 0.3227, 0.4363, 0.1358], ["Si", 0.4543, 0.8874, 0.1237], ["O", 0.6097, 0.6428, 0.0279], ["O", 0.2082, 0.4793, 0.0745], ["O", 0.1702, 0.6949, 0.1278], ["O", 0.8554, 0.7135, 0.1221]]}, "run_times": ["r²SCAN and HSE06 on the channel's crystal in our DFT code (8 atoms): 8 s on 16 vCPUs (Intel Xeon).", "melt, quench and vibrations of the glass with PET-MAD, 6 runs (114 atoms): 1,766 to 1,977 s each on 4 vCPUs (AMD EPYC).", "r²SCAN relaxation of the glass in our DFT code, 6 runs (114 atoms): 134 to 541 s each on 16 vCPUs (AMD EPYC, Intel Xeon).", "levels of the glass in our DFT code, once with HSE06 and twice with dielectric-dependent PBE0, 6 runs (114 atoms): 305 to 503 s each on 16 vCPUs (AMD EPYC, Intel Xeon).", "melt and quench of the insulator on the channel with PET-MAD, 10 runs (277 atoms): 1,100 to 1,581 s each on 16 vCPUs (AMD EPYC).", "r²SCAN relaxation of the stack in our DFT code, 10 runs (373 atoms): 198 to 495 s each on 16 vCPUs (AMD EPYC, Intel Xeon)."]}